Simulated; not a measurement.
{"film": "amorphous In–W–Zn oxide (In:W:Zn = 3:1:2)", "defect": "one added H", "series": "Added H atoms in amorphous In–W–Zn oxide (In:W:Zn = 3:1:2), from site to site", "method": "Plane-wave PAW DFT in our DFT code, at the one k-point (¼, ¼, ¼) and at the film's own fixed lattice. r²SCAN found the structures, with the middle of a smooth cutoff at 330 eV in the searches and then at 540 eV. HSE06, DD-PBE0 and HISS are single points at those structures, at 510 eV. DD-PBE0 has 1/ε∞ = 0.254 of exact exchange, by the film's calculated ε∞, and HISS is a double range-separated hybrid. An even number of electrons was relaxed without spin, and then tested for a lower magnetic state in r²SCAN, but in the hybrids' single points only at saddles with a narrow gap, and where W has about a fifth or more of r²SCAN's highest filled level. \"HSE06, relaxed\" is no single point, but has each structure converged again in HSE06. At each charge DFT relaxed starting structures about the site, and for a full shell that stayed there a learned potential proposed more. The lowest form at the site was taken, which needn't be the lowest in the cell. Where hops were searched, it then settled, step by step, into any lower minimum that it reaches with its electrons kept, either over less than 0.2 eV or, if that minimum is no hop away, by a way no higher than its lowest hop. Values are for the settled form unless they say otherwise. No search was made for single electrons on one or two W ions, which r²SCAN may not hold. H was searched throughout one sphere, of radius 3.5 Å about an O, so its forms lie at different places. At +1 it's a hydroxyl. At −1 it was searched as H⁻ on metal, and separately as a hydroxyl beside two electrons that metals trap within 4.2 Å of the H, and a level takes the lower of those in each method unless it says otherwise. That second search mostly began by drawing two metals together as the O between them made way, or by making room for a lone pair on any Sn, Sb or Ge. It had no learned potential, hops or settling, so how fast its form arises is unknown, and charge 0 wasn't started from it. A hop moves an O or H by over 1.5 Å to another site, or changes what an H is bonded to. It keeps any trapped electrons at every minimum and saddle on its way, and in r²SCAN has a barrier back of at least 0.15 eV. Its barrier is r²SCAN's highest saddle over the start, with no zero-point energy or correction for images. Where it has several, those within 0.1 eV of that one were tested too, and some lower ones, as where its prefactor is large. Its rate adds the waiting time over any of them that lengthens the wait by a quarter or more in some method. An untested one may still be the slowest. A rate is along that one way, and counts no time in any minimum but the start. A hop's end may fall further. A single hop may be undone, so these aren't the activation energies of diffusion. Climbing-image nudged elastic bands (NEBs) ran towards the likeliest neighbouring minima. A saddle was sought at each hump, and any that converged was relaxed down both sides, until saddles, or NEBs with no hump, joined the two ends, or a few rounds had run. The lowest hops found are given, with each sort of end in turn. Rates are from harmonic transition-state theory with quantum modes and no thermal expansion, times Skodje and Truhlar's tunnelling factor for a parabolic barrier. A prefactor is one saddle's rate divided by exp(−barrier/kT), so it includes the zero-point energy, which the barrier leaves out. Every method's rate has r²SCAN's prefactor, in which any other mode within 15 cm⁻¹ of zero counts as 15. The modes are the whole cell's, at the lower cutoff. Structures and charges are r²SCAN's. A metal counts as bonded to O and to H within 2.65 and 2.45 Å for In, 2.55 and 2.25 Å for W and 2.5 and 2.25 Å for Zn. A bond to O is broken or made if it passes that by 0.15 Å on both sides. Coordinates are in Å from the O, the vacant site, the H or the middle of two H.", "film's_making": "The film is modelled by 6 cubic and periodic cells of 155 atoms, with no surface and no hydrogen of their own. They're fully oxidised (In at +3, W at +6, Zn at +2), so no cation dopes them, and they have no carriers. A learned potential cooled each from a melt, at 30 K/ps from 1,900 to 700 K, at no pressure. Its cations began mixed at random, and cells so small can't show whether they would separate. r²SCAN relaxed the cells to zero pressure, though a cube keeps a shear stress, mostly of 1 to 2 GPa, and aged them: it put a vacancy (neutral, and +2) or a proton at each O, or a hydride beside each metal atom, relaxed, undid that and relaxed again, and kept forms that were over 0.04 eV lower with no O–O or metal–metal bond. A wider search can still find lower ones. A sputtered or ALD film isn't made so, and its structure may differ.", "known_errors": "A random sample of defects was repeated, across some tens of amorphous oxides of In or Sn with various other cations. At the same structures, 55 r²SCAN barriers differed in VASP by 0.04 eV (root mean square; 5% of their mean). Against the RPA at the same structures, 227 barriers differed by 14% of their mean in r²SCAN, 8% in HSE06, 7% in DD-PBE0 and 18% in HISS (root mean squares). On average r²SCAN's were 7% lower, and HISS's 7% higher. The following tests are of the same methods in amorphous In–Ga–Zn oxides, and not in this film. At 34 sites r²SCAN's search was repeated with twice the effort and another seed. Of their 50 lowest barriers, 37 stayed within 0.05 eV. The rest moved by a median of 24%, and three several-fold, mostly as the defect began in another form. At the full cutoff and with opposite finite differences, 12 hops' r²SCAN prefactors moved by 0.08 of a decade (root mean square; 20%), but the harmonic approximation itself wasn't tested. Converged again in cells eight times as large, in r²SCAN at the lower cutoff, 61 barriers moved by 0.10 eV (root mean square; 12% of their mean), and most where the defect rearranges the film widely. Nine more had saddles whose filled level lay over r²SCAN's conduction edge or within 0.3 eV of it, and at least four of those ionised. Even with their electrons kept at the defect, the nine fell by 25% on average (17% in HSE06 at those structures), and two by over 75%. ", "lab_check": "Nothing that this method gives for defects in this film has been checked against measurements. Against six measured amorphous oxides with Sn or Mg, HSE06's gaps were on average 31% too narrow, and HISS's and DD-PBE0's 12 and 15% off (root mean squares). What follows is of the same method in oxides of In, Ga and Zn alone. We found no measurement of single hops in a film, or of H⁻'s, so only H⁺'s long-range diffusion was tested. For H⁺ in crystalline In₂O₃, HSE06's diffusivity at 450 °C was 6 times the measured one, within our bar of 30 times, but its activation energy was 44% (0.21 eV) too high, which misses our bar of 25%. In amorphous InGaZnO₄, HSE06's diffusivity (a geometric mean of eight cells) was off from four measured ones by a factor of 12 (from the logarithms' root mean square), within the bar of 30, being about 12 times too low at 100 °C and 19 times too high at 400. Its activation energy was 54% (0.44 eV) over the slope through those four, which misses the bar of 25%, and the other methods' were 46 to 68% over. The search was widened after the first comparison, in which HSE06 had a factor of 14 and 61%. The four are from one study, by way of a later paper's figure, of films rich in H whose ratio we took to be 1:1:1, and don't lie on one line: deuterium's slope up to 200 °C is 0.89 eV, and H's from 300 °C is 1.29. In crystalline ZnO, where we set no bar as measured slopes disagree, HSE06's diffusivity at 300 °C was about 85 times two measured ones, which traps may lower. Models of films' anneals and transistors' drift that were built on like calculations have missed their tests against measurements.", "cell": {"atoms": "In30 W10 Zn20 O95", "side_Å": 12.56, "film's_density_g/cm³": 6.67}, "site": "cell 5, site 111, an O that was chosen at random, apart from its cell's others", "charges": [{"charge": "+1", "start": {"hydrogen_is": "a hydroxyl", "hydrogen": [{"nearest_O_Å": 0.972, "next_O_Å": 2.36, "between_those_O_Å": 3.33, "nearest_O's_metals": "In at 2.12 Å (6 O), In at 2.31 Å (6 O), In at 2.43 Å (6 O)", "Bader_charge_e": 0.58}]}, "search": "18 relaxations at neighbouring places, 44 NEBs and 48 saddles", "hops": [{"hop": "the proton moves to another O", "saddles_on_the_way": 1, "H_moves_Å": [1.69], "film's_change": {"furthest_move": "O by 0.36 Å"}, "saddle": {"its_unstable_mode_moves_most": "H", "hydrogen": [{"nearest_O_Å": 1.157, "next_O_Å": 1.29, "between_those_O_Å": 2.37, "nearest_O's_metals": "In at 2.09 Å (6 O), In at 2.14 Å (6 O), In at 2.22 Å (6 O)", "Bader_charge_e": 0.61}], "atoms_within_3.5_Å_of_the_moving_H_xyz": "H 0.00 0.00 0.00; O -0.59 0.77 0.63; O 0.11 -1.18 -0.52; In -1.58 -1.02 1.06; In -1.70 1.43 -1.18; O 2.09 1.59 0.25; In 2.10 -1.65 -0.29; O -2.48 -0.54 -1.18; O 1.87 -0.80 2.02; In 0.38 2.59 1.20; O 0.09 1.69 -2.51; In -1.41 -2.34 -1.78; O -0.59 -1.66 2.79; O -0.92 3.23 -0.42; In 2.14 1.94 -1.83", "imaginary_wavenumber_cm⁻¹": 837}, "end": {"hydrogen_is": "a hydroxyl", "hydrogen": [{"nearest_O_Å": 0.981, "next_O_Å": 1.95, "between_those_O_Å": 2.62, "nearest_O's_metals": "In at 2.14 Å (6 O), In at 2.17 Å (6 O), In at 2.32 Å (6 O)", "Bader_charge_e": 0.6}]}, "end_over_the_start_eV": {"r²SCAN": 0.27, "HSE06": 0.28, "DD-PBE0": 0.28, "HISS": 0.31, "HSE06, relaxed": 0.28}, "barrier_eV": {"r²SCAN": 0.44, "HSE06": 0.47, "DD-PBE0": 0.47, "HISS": 0.55, "HSE06, relaxed": 0.47}, "barrier's_range_across_methods": {"eV": 0.11, "percent_of_their_mean": 23}, "zero-point_change_eV": -0.11, "rates": {"100 °C": {"prefactor_THz": 110.0, "log10_of_the_rate_per_second": {"r²SCAN": 8.1, "HSE06": 7.8, "DD-PBE0": 7.7, "HISS": 6.6, "HSE06, relaxed": 7.7}, "range_in_decades": 1.5, "H's_rate_over_D's": 3.7}, "250 °C": {"prefactor_THz": 37.0, "log10_of_the_rate_per_second": {"r²SCAN": 9.3, "HSE06": 9.1, "DD-PBE0": 9.0, "HISS": 8.3, "HSE06, relaxed": 9.1}, "range_in_decades": 1.1, "H's_rate_over_D's": 2.7}, "400 °C": {"prefactor_THz": 21.0, "log10_of_the_rate_per_second": {"r²SCAN": 10.0, "HSE06": 9.8, "DD-PBE0": 9.8, "HISS": 9.2, "HSE06, relaxed": 9.8}, "range_in_decades": 0.8, "H's_rate_over_D's": 2.2}}}, {"hop": "the proton moves to another O", "saddles_on_the_way": 2, "at_the_highest": "a rearrangement on the way", "H_moves_Å": [0.88], "film's_change": {"furthest_move": "In by 1.34 Å", "move_over_0.5_Å": "1 In, 2 O and 2 Zn", "bonds_broken": "3 In–O and 2 Zn–O", "bonds_made": "1 In–O and 1 Zn–O"}, "saddle": {"its_unstable_mode_moves_most": "In", "hydrogen": [{"nearest_O_Å": 0.974, "next_O_Å": 2.27, "between_those_O_Å": 3.24, "nearest_O's_metals": "In at 2.11 Å (6 O), In at 2.28 Å (6 O), In at 2.49 Å (6 O)", "Bader_charge_e": 0.59}], "moving_O's_metals": "In at 2.04 Å (6 O), In at 2.11 Å (6 O), In at 2.40 Å (6 O)", "atoms_within_3.5_Å_of_the_moving_O_xyz": "O 0.00 0.00 0.00; In -0.36 -1.99 -0.22; In 1.41 1.57 -0.06; In -0.89 0.53 -2.16; O 0.11 2.25 -1.64; O -2.68 0.09 -0.93; In -0.13 0.30 2.85; O 0.53 2.12 1.95; H 1.20 -1.35 -2.42; O -1.39 -1.54 -2.28; O 1.21 -2.15 -1.86; O 0.48 -2.67 1.58; O -1.97 1.38 2.05; O 3.03 0.46 -1.01; O 3.04 0.96 1.32", "imaginary_wavenumber_cm⁻¹": 112}, "end": {"hydrogen_is": "a hydroxyl", "hydrogen": [{"nearest_O_Å": 0.985, "next_O_Å": 1.88, "between_those_O_Å": 2.81, "nearest_O's_metals": "In at 2.22 Å (6 O), In at 2.25 Å (5 O)", "Bader_charge_e": 0.61}]}, "end_over_the_start_eV": {"r²SCAN": 0.27, "HSE06": 0.31, "DD-PBE0": 0.32, "HISS": 0.46, "HSE06, relaxed": 0.31}, "barrier_eV": {"r²SCAN": 0.57, "HSE06": 0.61, "DD-PBE0": 0.62, "HISS": 0.73, "HSE06, relaxed": 0.61}, "barrier's_range_across_methods": {"eV": 0.17, "percent_of_their_mean": 26}, "zero-point_change_eV": -0.02, "other_saddles_that_slow_it": [{"over_r²SCAN's_highest_eV": {"r²SCAN": -0.04, "HSE06": -0.06, "DD-PBE0": -0.06, "HISS": -0.02}, "imaginary_wavenumber_cm⁻¹": 649, "zero-point_change_eV": -0.12, "prefactor_THz": {"100 °C": 180.0, "250 °C": 55.0, "400 °C": 30.0}}], "rates": {"100 °C": {"prefactor_THz": 11.0, "log10_of_the_rate_per_second": {"r²SCAN": 5.4, "HSE06": 4.7, "DD-PBE0": 4.6, "HISS": 3.1, "HSE06, relaxed": 4.8}, "range_in_decades": 2.3, "H's_rate_over_D's": 1.1}, "250 °C": {"prefactor_THz": 10.0, "log10_of_the_rate_per_second": {"r²SCAN": 7.5, "HSE06": 7.1, "DD-PBE0": 7.0, "HISS": 5.9, "HSE06, relaxed": 7.1}, "range_in_decades": 1.6, "H's_rate_over_D's": 1.1}, "400 °C": {"prefactor_THz": 10.0, "log10_of_the_rate_per_second": {"r²SCAN": 8.7, "HSE06": 8.4, "DD-PBE0": 8.3, "HISS": 7.4, "HSE06, relaxed": 8.4}, "range_in_decades": 1.3, "H's_rate_over_D's": 1.2}}, "notes": ["Its rates, and H's over D's (in r²SCAN), count the other saddle given too, while the barrier and the prefactor beside them are those of r²SCAN's highest alone. A height over it is from single points at both saddles, as the search left them, with spin tested only at a narrow gap. Relaxed HSE06 takes HSE06's."]}, {"hop": "the proton moves to another O", "saddles_on_the_way": 4, "at_the_highest": "H turns on its O", "H_moves_Å": [2.17], "film's_change": {"furthest_move": "O by 1.64 Å", "move_over_0.5_Å": "11 O and 3 In", "bonds_broken": "8 In–O, 1 W–O and 2 Zn–O", "bonds_made": "4 In–O and 1 Zn–O"}, "saddle": {"its_unstable_mode_moves_most": "H", "hydrogen": [{"nearest_O_Å": 0.964, "next_O_Å": 2.35, "between_those_O_Å": 2.82, "nearest_O's_metals": "W at 1.99 Å (5 O), In at 2.13 Å (6 O)", "Bader_charge_e": 0.59}], "atoms_within_3.5_Å_of_the_moving_H_xyz": "H 0.00 0.00 0.00; O -0.71 -0.47 -0.45; O -0.62 0.32 2.25; O 0.76 0.66 -2.16; O 1.92 -1.21 0.91; In 2.28 -0.26 -0.93; In -1.92 -1.40 1.04; W -1.21 0.06 -2.30; O 0.11 2.61 0.16; In 1.44 -0.16 2.60; In -1.65 2.11 1.31; O -0.32 -2.94 1.08; O 2.90 1.26 0.29; O -3.02 0.52 1.03; Zn 0.32 2.68 -1.85; O 1.78 -2.13 -1.74; O -2.83 -0.53 -1.83; O -1.54 1.82 -2.51", "imaginary_wavenumber_cm⁻¹": 226}, "end": {"hydrogen_is": "a hydroxyl", "hydrogen": [{"nearest_O_Å": 1.02, "next_O_Å": 1.58, "between_those_O_Å": 2.6, "nearest_O's_metals": "W at 1.96 Å (5 O), In at 2.13 Å (6 O)", "Bader_charge_e": 0.63}]}, "end_over_the_start_eV": {"r²SCAN": 0.74, "HSE06": 0.79, "DD-PBE0": 0.81, "HISS": 0.99, "HSE06, relaxed": 0.79}, "barrier_eV": {"r²SCAN": 0.97, "HSE06": 1.02, "DD-PBE0": 1.03, "HISS": 1.2, "HSE06, relaxed": 1.02}, "barrier's_range_across_methods": {"eV": 0.23, "percent_of_their_mean": 22}, "zero-point_change_eV": -0.04, "other_saddles_that_slow_it": [{"over_r²SCAN's_highest_eV": {"r²SCAN": -0.04, "HSE06": -0.05, "DD-PBE0": -0.05, "HISS": -0.04}, "imaginary_wavenumber_cm⁻¹": 38, "zero-point_change_eV": -0.02, "prefactor_THz": {"100 °C": 2.4, "250 °C": 2.2, "400 °C": 2.0}}, {"over_r²SCAN's_highest_eV": {"r²SCAN": -0.04, "HSE06": -0.1, "DD-PBE0": -0.1, "HISS": -0.14}, "imaginary_wavenumber_cm⁻¹": 85, "zero-point_change_eV": -0.03, "prefactor_THz": {"100 °C": 3.3, "250 °C": 2.6, "400 °C": 2.2}}], "rates": {"100 °C": {"prefactor_THz": 12.0, "log10_of_the_rate_per_second": {"r²SCAN": -0.6, "HSE06": -1.1, "DD-PBE0": -1.2, "HISS": -3.5, "HSE06, relaxed": -1.1}, "range_in_decades": 2.9, "H's_rate_over_D's": 1.2}, "250 °C": {"prefactor_THz": 11.0, "log10_of_the_rate_per_second": {"r²SCAN": 3.0, "HSE06": 2.7, "DD-PBE0": 2.6, "HISS": 1.0, "HSE06, relaxed": 2.7}, "range_in_decades": 2.0, "H's_rate_over_D's": 1.2}, "400 °C": {"prefactor_THz": 10.0, "log10_of_the_rate_per_second": {"r²SCAN": 5.0, "HSE06": 4.7, "DD-PBE0": 4.7, "HISS": 3.5, "HSE06, relaxed": 4.7}, "range_in_decades": 1.5, "H's_rate_over_D's": 1.1}}, "notes": ["Its rates, and H's over D's (in r²SCAN), count the other saddles given too, while the barrier and the prefactor beside them are those of r²SCAN's highest alone. A height over it is from single points at both saddles, as the search left them, with spin tested only at a narrow gap. Relaxed HSE06 takes HSE06's."]}]}, {"charge": "−1", "start": {"hydrogen_is": "H on metal", "hydrogen": [{"nearest_O_Å": 2.421, "its_metals": "Zn at 1.60 Å (4 O), Zn at 1.79 Å (4 O)", "Bader_charge_e": -0.38}]}, "search": "22 relaxations at neighbouring places, 16 NEBs and 18 saddles", "ionising": "It can give electrons to the conduction band, as it becomes a hydroxyl. In r²SCAN the lowest such way found has its top 1.07 eV over the start. That is only an upper bound, and has no rate, since the band lies well over its true edge at this k-point.", "hops": [{"hop": "H moves among the metals", "saddles_on_the_way": 1, "H_moves_Å": [1.53], "film's_change": {"furthest_move": "Zn by 1.03 Å", "move_over_0.5_Å": "1 Zn and 3 O", "bonds_broken": "2 Zn–O", "bonds_made": "1 In–O and 3 Zn–O"}, "saddle": {"its_unstable_mode_moves_most": "H", "hydrogen": [{"nearest_O_Å": 2.355, "its_metals": "Zn at 1.57 Å (4 O)", "Bader_charge_e": -0.37}], "atoms_within_3.5_Å_of_the_moving_H_xyz": "H 0.00 0.00 0.00; Zn -1.08 1.13 0.07; O 1.49 -1.66 -0.74; Zn -0.25 -2.39 -0.60; Zn 1.20 1.98 -1.00; O 1.37 -0.49 2.17; O -0.37 1.54 -2.10; O -1.43 0.55 2.17; O -1.76 -1.63 -1.72; O -2.97 0.38 -0.20; O 2.67 0.75 -1.38; O 1.67 2.62 0.87; W -0.39 -0.41 3.30; O -1.30 3.11 0.30; W 3.09 -1.02 -1.24", "imaginary_wavenumber_cm⁻¹": 219}, "end": {"hydrogen_is": "H on metal", "hydrogen": [{"nearest_O_Å": 2.533, "its_metals": "Zn at 1.71 Å (4 O), Zn at 1.71 Å (4 O)", "Bader_charge_e": -0.42}]}, "end_over_the_start_eV": {"r²SCAN": 0.13, "HSE06": 0.22, "DD-PBE0": 0.23, "HISS": 0.36, "HSE06, relaxed": 0.2}, "barrier_eV": {"r²SCAN": 0.35, "HSE06": 0.4, "DD-PBE0": 0.4, "HISS": 0.48, "HSE06, relaxed": 0.37}, "barrier's_range_across_methods": {"eV": 0.13, "percent_of_their_mean": 32}, "zero-point_change_eV": -0.07, "rates": {"100 °C": {"prefactor_THz": 65.0, "log10_of_the_rate_per_second": {"r²SCAN": 9.0, "HSE06": 8.4, "DD-PBE0": 8.4, "HISS": 7.3, "HSE06, relaxed": 8.8}, "range_in_decades": 1.7, "H's_rate_over_D's": 1.5}, "250 °C": {"prefactor_THz": 47.0, "log10_of_the_rate_per_second": {"r²SCAN": 10.3, "HSE06": 9.8, "DD-PBE0": 9.8, "HISS": 9.0, "HSE06, relaxed": 10.1}, "range_in_decades": 1.2, "H's_rate_over_D's": 1.3}, "400 °C": {"prefactor_THz": 42.0, "log10_of_the_rate_per_second": {"r²SCAN": 11.0, "HSE06": 10.6, "DD-PBE0": 10.6, "HISS": 10.0, "HSE06, relaxed": 10.8}, "range_in_decades": 1.0, "H's_rate_over_D's": 1.3}}}], "notes": ["1 of the lowest hops didn't hold at the full cutoff."]}], "note_on_the_runs": "A run of rough relaxations has up to four, with the time of all and the steps of the longest.", "run_times": ["rough r²SCAN relaxations of a search, in our DFT code, 11 runs (156 atoms): 450 to 1,967 s each on 4 vCPUs (AMD EPYC, Intel Xeon).", "rough r²SCAN bands, with their saddles and descents, in our DFT code, 60 runs (156 atoms): 191 to 8,422 s each on 4 vCPUs (AMD EPYC, Intel Xeon).", "r²SCAN saddle search and single point, in our DFT code, 6 runs (156 atoms): 347 to 785 s each on 8 vCPUs (AMD EPYC, Intel Xeon).", "single points in HSE06, DD-PBE0, HISS, with the search for lower states, in our DFT code, 7 runs (156 atoms): 813 to 1,631 s each on 16 vCPUs (AMD EPYC, Intel Xeon).", "HSE06 saddle search and single point, in our DFT code, 4 runs (156 atoms): 603 to 1,527 s each on 16 vCPUs (AMD EPYC, Intel Xeon).", "r²SCAN relaxation and single point, in our DFT code, 5 runs (156 atoms): 383 to 1,024 s each on 8 vCPUs (AMD EPYC, Intel Xeon).", "HSE06 relaxation and single point, in our DFT code, 3 runs (156 atoms): 502 to 540 s each on 16 vCPUs (AMD EPYC).", "the whole cell's rough r²SCAN force constants, by finite differences, in our DFT code, 10 runs (156 atoms): 155 to 192 s each on one H100.", "HSE06 relaxation and single point, in our DFT code, 2 runs (156 atoms): 26 to 32 s each on one H100.", "single points in HSE06, DD-PBE0, HISS, with the search for lower states, in our DFT code, 2 runs (156 atoms): 57 to 95 s each on one H100.", "HSE06 saddle search and single point, in our DFT code (156 atoms): 34 s on one H100.", "single points in HSE06, DD-PBE0, HISS, with the search for lower states, in our DFT code (156 atoms): 3,354 s on 32 vCPUs (Intel Xeon).", "single points in r²SCAN, HSE06, DD-PBE0, HISS, with the search for lower states, in our DFT code, 5 runs (156 atoms): 45 to 70 s each on one H100."]}